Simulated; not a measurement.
{"formula": "Li3P7", "space_group": "P2_12_12_1", "property": "point defect", "of": {"defect": "As on P's site", "site": ["P", "4a", 0.0334, 0.9298, 0.2343]}, "method": {"name": "HSE06 supercell at one k-point, with the atoms held where r²SCAN left them after a search in PBEsol, and corrected for its size", "program": "VASP 6.6.1, with our DFT code for the band gap and the permittivities, and pydefect 0.10.1 for the correction"}, "notes": ["An electron that might trap itself beside it wasn't sought. Only the nearest neighbours are listed, so longer bonds may be left out.", "The remaining notes are on the crystal's structure and ground state.", "The gap in r²SCAN is typically 20 to 30% too narrow, by our tests."], "caution": "Some of these results are doubtful; see the notes after them.", "structure": {"cell": {"a": 7.625, "b": 9.831, "c": 10.536}, "sites": [["Li", "4a", 0.0703, 0.0255, 0.0147], ["Li", "4a", 0.0977, 0.801, 0.8093], ["Li", "4a", 0.1508, 0.6929, 0.3161], ["P", "4a", 0.0334, 0.9298, 0.2343], ["P", "4a", 0.0339, 0.9436, 0.566], ["P", "4a", 0.0945, 0.6334, 0.0048], ["P", "4a", 0.1265, 0.2816, 0.0046], ["P", "4a", 0.1366, 0.0483, 0.3882], ["P", "4a", 0.1841, 0.4287, 0.6178], ["P", "4a", 0.218, 0.3747, 0.1805]], "relaxed_in": "r²SCAN", "starting_structure": "a calculated one from the Materials Project"}, "values": {"host_band_gap_eV": 2.54, "stable_charges": [0, -2], "transition_levels": [{"charges": "0/-2", "above_valence_band_eV": 2.22, "below_conduction_band_eV": 0.32}]}, "ground_state": {"method": "r²SCAN", "program": "our DFT code", "energy_above_hull_meV_per_atom": 3, "magnetic_order": "none"}, "notes_on_the_results": {"notes": ["Charges from +2 to −2 were calculated, in a supercell of 80 atoms whose images lie 12.4 Å apart. There, at one mean-value k-point, away from Γ, VASP relaxed 19 defect structures with PBEsol, and then, with r²SCAN, the best at each charge that the defect held. A relaxation stops, often at its first step in the second functional, once it is predicted to gain under 4 meV more in the first or 8 meV in the second, and that gain is counted. One that runs out of steps may have up to 50 meV left. The size correction (after Kumagai and Oba) uses a static permittivity of 9.1 to 10.4 by axis. Of three sites it is on the one that is lowest at a charge of 0, by 0.01 and 0.17 eV in PBEsol. Its other charges were started only there, and on another site its levels may differ. Of the seven sites that P has, only three were calculated.", "VASP then ran HSE06 on four of the defect's structures and on the perfect cell, with the atoms held. Those are the states that were stable in r²SCAN or might become so, and the hybrid hasn't tested any other charge. The valence-band top is the perfect cell's highest level, moved by r²SCAN's step from its k-point to the true top, and the gap of 2.5 eV is HSE06's by our DFT code.", "As the Fermi level rises through the gap, the defect's charge goes from 0 to −2. (0/−2) lies 2.22 eV above the valence-band top and 0.32 eV below the conduction-band bottom. It takes more than one electron at once (negative U), and there the charge −1 lies 0.15 eV higher. No positive state was found to be stable in the gap (though the crossing (+2/0) lies only 0.10 eV inside the valence band).", "Counting from the valence-band top, the study from r²SCAN's energies, in the same gap, has (0/−2) at 2.23 eV.", "At a charge of 0, it has 2 P at 2.26 to 2.30 Å and 2 Li at 2.58 to 2.69 Å, where P had 2 P at 2.15 to 2.18 Å and 2 Li at 2.51 to 2.64 Å. At a charge of −2, it has 2 P at 2.34 Å and 2 Li at 2.56 to 2.59 Å, where P had 2 P at 2.15 to 2.18 Å and 2 Li at 2.51 to 2.64 Å, and lies 0.3 Å off the site, and one P atom has moved 0.9 Å off its site.", "HSE06 often makes so wide a gap too narrow, by a few tenths of an eV or, in the widest, by over 2 eV, so levels may lie further from one edge or both than is given, and one just inside the true gap may be missed."], "on_the_method": {"known_error": "This sort of defect wasn't checked systematically, but donors' levels deeper than 0.1 eV were 0.3 eV from measured ones on average, and anion vacancies' 0.5 eV."}}, "run_times": {"this_property": ["Our DFT code, r²SCAN single point (40 atoms, 3×3×3 k-mesh): 8 s on 16 vCPUs (AMD EPYC).", "Our DFT code, HSE06 single point with band energies (40 atoms, 3×3×3 k-mesh, bands at 3 k-points): 4.7 min on 32 vCPUs (AMD EPYC).", "Our DFT code, r²SCAN single point with band energies (40 atoms, 36 k-points, bands at 4 k-points): 13 s on 16 vCPUs (AMD EPYC).", "Our DFT code, r²SCAN DFPT Γ-point phonons, permittivity and Born charges with their ground state (40 atoms, 24 k-points, further k-points of its own for the field's response): 3.8 min on 16 vCPUs (AMD EPYC).", "pydefect, finite-size charge corrections, 20 runs: 2 to 3 s each on 4 vCPUs (AMD EPYC), summing to 42 s.", "Its runs, timed or not, include those on the perfect crystal, and the semilocal search for the defect's structures."]}}